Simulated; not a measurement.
{"formula": "CsBe2VCl8", "space_group": "R-3", "property": "electric field gradients and quadrupole couplings", "method": {"name": "r²SCAN+U+rVV10 (U = 1 eV on V)", "program": "dft", "known_error": "In our tests on 74 crystals, none a known magnet or with a U, 83 quadrupole couplings lay typically 10% from the measured ones, but small ones can be far off, and in four salts with nearly degenerate d orbitals Fe's Mössbauer splittings were mostly 1.6 to 3 times too large."}, "notes": ["The gradients are for atoms at rest. Vzz is the tensor's principal value of largest size. A coupling is the size of eQVzz/h, for the isotope's tabulated quadrupole moment Q (Stone, IAEA, INDC(NDS)-0833, 2021). A site's number counts its element's sites in the structure's order.", "The gradients are those of the magnetic state, whose order, uneven filling of the orbitals or slight distortion can give a site a gradient or an asymmetry that the structure's symmetry forbids. Where it makes a site's atoms differ, the largest is given. An NQR line leaves out the hyperfine field of that order, which would split it.", "The remaining notes are on the crystal's structure and ground state.", "In our tests on five chlorides and bromides, the gap in r²SCAN with a U was up to 1.5 eV too narrow.", "r²SCAN+U+rVV10 can choose the wrong magnetic order, or give one to a crystal that really has none."], "caution": "The crystal's structure or ground state is in some doubt; see the notes after the results.", "values": {"sites": {"Cs": {"Vzz_1e21_V_per_m2": 8.12, "asymmetry": 0.0, "isotope": "133Cs", "quadrupole_coupling_size_MHz": 0.674, "highest_NQR_line_MHz": 0.144}, "Be": {"Vzz_1e21_V_per_m2": -0.33, "asymmetry": 0.0, "isotope": "9Be", "quadrupole_coupling_size_MHz": 0.425, "highest_NQR_line_MHz": 0.213}, "V": {"Vzz_1e21_V_per_m2": 7.04, "asymmetry": 0.0, "isotope": "51V", "quadrupole_coupling_size_MHz": 8.85, "highest_NQR_line_MHz": 1.9}, "Cl1": {"Vzz_1e21_V_per_m2": 9.91, "asymmetry": 0.0, "Vzz_axis": "along c (towards a neighbouring Be)", "isotope": "35Cl", "quadrupole_coupling_size_MHz": 19.6, "highest_NQR_line_MHz": 9.79}, "Cl2": {"Vzz_1e21_V_per_m2": 12.1, "asymmetry": 0.55, "Vzz_axis": "at 29° to its shortest bond (to Be)", "isotope": "35Cl", "quadrupole_coupling_size_MHz": 24.0, "highest_NQR_line_MHz": 12.6}}}, "structure": {"cell": {"a": 5.988, "c": 26.972}, "sites": [["Cs", "3a", 0, 0, 0], ["Be", "6c", 0, 0, 0.2426], ["V", "3b", 0, 0, 0.5], ["Cl", "6c", 0, 0, 0.3145], ["Cl", "18f", 0.0004, 0.3464, 0.1153]], "relaxed_in": "r²SCAN+U+rVV10 (U = 1 eV on V)", "starting_structure": "a calculated one from the Alexandria database"}, "ground_state": {"method": "r²SCAN+U+rVV10", "program": "dft", "energy_above_hull_meV_per_atom": 39, "magnetic_order": "ferromagnetic", "kind_of_order_is_decided_in_this_method": false}, "notes_on_the_results": {"notes": ["By Löwdin's projections, Cl1's p orbital along the axis of Vzz holds 1.68 electrons, and the two across it 1.84 each on average; Cl2's p orbital along the axis of Vzz holds 1.66 electrons, and the two across it 1.86 each on average. These counts move charge from anions to cations, so they compare only between sites with like neighbours, and to about 0.03 electron. In our tests an imbalance of under 0.2 electron followed the gradient poorly.", "The remaining notes are on the crystal's structure and ground state.", "The crystal's relaxation moved far from the starting structure.", "The magnetic order is undecided, since the lowest states are too close to rank with confidence.", "The electrons with a U may settle in several states, and this is the lowest that a search found in this cell."]}, "run_times": {"this_property": ["r²SCAN+U+rVV10 single point with electric field gradients (12 atoms, 196 k-points, spin-polarised): 20 s on 16 vCPUs (Intel Xeon).", "r²SCAN+U+rVV10 single point (12 atoms, 196 k-points, spin-polarised): 40 s on 16 vCPUs (Intel Xeon).", "Together these used 16 vCPU-minutes."]}}